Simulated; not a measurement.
{"formula": "CsH", "space_group": "Cmcm", "property": "lattice thermal conductivity", "of": {"temperature_K": 300}, "method": {"name": "the phonons' Boltzmann equation by relaxation times, with three-phonon and isotope scattering, and wave-like tunnelling between branches, on forces from r²SCAN+rVV10", "program": "The DFT code and phono3py 4.13, with our own scripts for the force constants", "known_error": "In our tests near 300 K, some in PBEsol, crystals that were too anharmonic for this method or had imaginary modes came out at 0.3 to 4 times the measured value."}, "notes": ["Hydrogen's zero-point motion is large, and its effect on the force constants is left out.", "Wavevectors q are in the reciprocal axes of the conventional cell. After ≡ comes the shortest equivalent one.", "The remaining notes are on the crystal's structure and ground state.", "The gap in r²SCAN+rVV10 is typically 20 to 30% too narrow, by our tests."], "caution": "Some of these results are doubtful; see the notes after them.", "structure": {"cell": {"a": 3.911, "b": 11.507, "c": 5.014}, "sites": [["Cs", "4c", 0, 0.1208, 0.25], ["H", "4c", 0, 0.3891, 0.25]], "relaxed_in": "r²SCAN+rVV10", "starting_structure": "a calculated one from the Materials Cloud three-dimensional crystals database, as copied in the data set Massive Atomic Diversity"}, "values": {"conductivity_W_per_m_K": null}, "ground_state": {"method": "r²SCAN+rVV10", "program": "dft", "energy_above_hull_meV_per_atom": 16, "magnetic_order": "none"}, "notes_on_the_results": {"notes": ["The conductivity isn't settled, since the fitted force constants give imaginary phonons, among them one of 8i cm⁻¹ at the zone-boundary point q = (1, 0, 0) ≡ (0, 1, 0) (in the Brillouin zone of Cmcm), moving the atoms mostly along a, with 99% of its kinetic energy on Cs, which may be the fit's error or a real instability.", "With the imaginary modes simply left out, phono3py gives 1.1 W/(m K) at 300 K, as a mean over directions, with principal values from 0.77 to 1.4. That is by relaxation times and tunnelling, and without four-phonon scattering. It may be far off, and counts as no value. In our test in DFT, five real crystals with modes of up to 110i cm⁻¹ came out at 0.3 to 1.9 times their measured conductivities.", "Its harmonic spectrum, by frozen waves, leaves it unsettled whether any mode is imaginary. The lowest came out at 9i cm⁻¹ at the zone-boundary point q = (1, 0, 0) ≡ (0, 1, 0).", "The remaining notes are on the crystal's structure and ground state.", "The crystal lies 16 meV per atom above another structure of this formula, one from the Materials Project in space group Pm-3m.", "Another structure of this formula, a measured one (COD 9008622) in space group Fm-3m, lies 9 meV per atom below the crystal."]}, "run_times": {"this_property": ["Drawing of randomly displaced supercells: 1 s on 4 vCPUs (AMD EPYC).", "r²SCAN+rVV10 single point, 88 runs: from 3 s (24 atoms, 16 k-points) to 14 s (32 atoms, 18 k-points) on 16 vCPUs (AMD EPYC), summing to 9.9 min.", "r²SCAN+rVV10 single point, 44 runs: from 9 s (16 atoms, 12 k-points) to 16 s (28 atoms, 2×2×2 k-mesh) on 4 vCPUs (AMD EPYC), summing to 9.3 min.", "r²SCAN DFPT permittivity and Born charges with their ground state (4 atoms, 144 k-points, further k-points of its own for the field's response): 11 s on 4 vCPUs (AMD EPYC).", "phono3py, harmonic phonons, after a fit of force constants to given forces (4 atoms, 3,990 q-points): 8 s on 16 vCPUs (AMD EPYC).", "phono3py, phonon Boltzmann transport by relaxation times with three-phonon scattering, after a fit of force constants to given forces (4 atoms, 3,990 q-points): 4.1 min on 16 vCPUs (AMD EPYC).", "Together these used 4.4 vCPU-hours."]}}